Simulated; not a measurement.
{"formula": "Ca3Au9Sb2", "space_group": "Immm", "property": "plasma frequency and Fermi velocity", "method": {"name": "r²SCAN", "program": "The DFT code and BoltzTraP2 26.3.1", "known_error": "In our tests on 28 metals, its plasma frequencies missed the measured ones by 13% in the median and were mostly too high, most of all in the magnets Fe and FeSn, at 1.7 and 2.6 times the measured."}, "notes": ["BoltzTraP2 interpolated the bands from 2022 irreducible k-points. The sums over the Fermi surface are at 300 K, without spin–orbit coupling. The plasma frequency is Drude's, unscreened. All electrons are taken to have one mean free path λ, which isn't calculated. Correlations that make electrons heavier are left out."], "structure": {"cell": {"a": 4.391, "b": 10.358, "c": 13.55}, "sites": [["Ca", "2a", 0, 0, 0], ["Ca", "4i", 0, 0, 0.292], ["Au", "2d", 0.5, 0, 0.5], ["Au", "8l", 0, 0.2951, 0.1457], ["Au", "8l", 0, 0.3717, 0.344], ["Sb", "4h", 0, 0.1965, 0.5]], "relaxed_in": "r²SCAN", "starting_structure": "a calculated one from the Alexandria database"}, "values": {"plasma_frequency_eV": 3.91, "rms_fermi_velocity_1e5_m_per_s": 6.78, "resistivity_times_mean_free_path_1e-16_ohm_m2": 23.3, "lowest_plasma_frequency_eV": 3.09, "highest_plasma_frequency_eV": 4.55, "resistivity_times_mean_free_path_along_best_axis_1e-16_ohm_m2": 18.8, "resistivity_times_mean_free_path_along_worst_axis_1e-16_ohm_m2": 33.8}, "ground_state": {"method": "r²SCAN", "program": "dft", "energy_above_hull_meV_per_atom": 98, "magnetic_order": "none"}, "notes_on_the_results": {"notes": ["The plasma frequency is 4.55 eV along a, 3.94 along c and 3.09 along b, with a root mean square of 3.91. On their own k-mesh, these sums have 0.28 states per eV and atom at the Fermi level.", "The resistivity times λ is 18.8 × 10⁻¹⁶ Ω m² along a, 21.7 along c and 33.8 along b, with a harmonic mean of 23.3."]}, "run_times": {"this_property": ["r²SCAN single point with band energies, 11 runs (14 atoms, 135 k-points): from 18 s (bands at 120 k-points) to 1.9 min (bands at 818 k-points) on 16 vCPUs, summing to 10 min.", "BoltzTraP2, band interpolation and Boltzmann transport, 5 runs (14 atoms, 7 bands): from 4 s (54 irreducible k-points) to 30 s (2,022 irreducible k-points) on 4 vCPUs (AMD EPYC), summing to 50 s.", "Together these used 2.9 vCPU-hours."]}}